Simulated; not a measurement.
{"formula": "LaNiBi", "space_group": "F-43m", "property": "band gap under pressure", "method": {"name": "r²SCAN, from cells of slightly less and more volume with the shape and atoms relaxed, at 0 K", "program": "dft", "known_error": "In our tests of r²SCAN on nine mostly stiff crystals without moments, the gap's dE/d ln V was on average 1.0 eV from the measured one and its dE/dP 7 meV per GPa, though a soft crystal's error per GPa can be many times that."}, "notes": ["The slopes leave out spin–orbit coupling, which can change them.", "The remaining notes are on the crystal's structure and ground state.", "Without spin–orbit coupling, the gap in r²SCAN of a compound of Pb, Bi or Po can be far wider than the real one, as it is in PbTe and Bi₂Te₃.", "With spin–orbit coupling a gap in r²SCAN is usually too narrow, so it needn't be nearer the real one than the gap without."], "caution": "Some of these results are doubtful; see the notes after them.", "values": {"gap_slope_with_pressure_meV_per_GPa": 6.5, "gap_slope_with_log_volume_eV": -0.5, "least_direct_gap_slope_with_log_volume_eV": -6.47, "hydrostatic_bulk_modulus_GPa": 76.7}, "structure": {"cell": {"a": 6.705}, "sites": [["La", "4a", 0, 0, 0], ["Ni", "4c", 0.25, 0.25, 0.25], ["Bi", "4b", 0.5, 0.5, 0.5]], "relaxed_in": "r²SCAN", "starting_structure": "a calculated one from the Open Quantum Materials Database"}, "ground_state": {"method": "r²SCAN", "program": "dft", "energy_above_hull_meV_per_atom": 115, "band_gap_eV": 0.5, "band_gap_with_spin_orbit_eV": 0.39, "magnetic_order": "none"}, "notes_on_the_results": {"notes": ["With 2% less and more volume (steps of 0.02 in ln V), and the shape and atoms relaxed, the pressure changes by +1.60 and −1.46 GPa, which is a bulk modulus of 76.7 GPa.", "The r²SCAN gap changes by +10 meV when squeezed and by −10 meV when stretched, so dE/d ln V is −0.50 eV and dE/dP is 6.5 meV per GPa.", "The least direct gap changes by +131 meV when squeezed and by −128 meV when stretched, so its dE/d ln V is −6.47 eV and its dE/dP is 84.4 meV per GPa.", "A slope of under 1 eV in the volume is within the method's error, so even its sign is unsure.", "The remaining notes are on the crystal's structure and ground state.", "Learned potentials relaxed some other structures of this formula and put them higher, and DFT didn't calculate them, so one may still be lower."]}, "run_times": {"this_property": ["r²SCAN relaxation in a fixed cell, 3 runs (3 atoms, 8×8×8 k-mesh, 1 step): 7 to 8 s each on 4 vCPUs (AMD EPYC), summing to 23 s.", "r²SCAN single point with band energies, 3 runs (3 atoms, 7×7×7 k-mesh, bands at 22 k-points): 6 to 7 s each on 4 vCPUs (AMD EPYC), summing to 19 s.", "Together these used 2.8 vCPU-minutes."]}}